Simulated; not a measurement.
{"formula": "VWO4", "space_group": "I4_1md", "property": "refractive index and optical absorption", "method": {"name": "r²SCAN+U by independent particles, moved to HSE06's gap, without excitons, local fields, phonons or spin–orbit coupling", "program": "dft", "known_error": "We have no test on magnets, and in our tests on 54 other crystals with direct gaps over 1.2 eV, it missed the refractive index measured below the gap by 3% on average."}, "notes": ["Those differ slightly, which adds to the error of any difference between the runs, and can by itself fail a check.", "In a magnet one shift for all transitions is crude, and those within an ion's own shell, which colour many such crystals, are missing. If p, d or f levels of W form a band edge, spin–orbit coupling mixes them, which can brighten a weak or forbidden transition, though not one that parity forbids, and can shrink the spread between polarisations.", "Spin–orbit coupling, which is left out, may change the gap and this spectrum.", "The onsets share the error of HSE06's gap. In our tests on 44 magnetic insulators of 3d metals, HSE06 missed the measured gap, mostly an edge of absorption, by 0.7 eV on average, and was usually too wide.", "Coordinates of k are in the reciprocal axes of the conventional cell.", "The remaining notes are on the crystal's structure and ground state.", "The gap in r²SCAN+U may be too narrow, but a U on Mo or W can also open a gap in a crystal that is really a metal.", "The magnetic orders were compared without spin–orbit coupling, which is strong on W, and can change which is lowest.", "r²SCAN+U can choose the wrong magnetic order, or give one to a crystal that really has none."], "caution": "Some of these results are doubtful; see the notes after them.", "structure": {"cell": {"a": 6.457, "c": 6.288}, "sites": [["V", "4a", 0, 0, 0], ["W", "4a", 0, 0, 0.4857], ["O", "8b", 0, 0.2037, 0.7487], ["O", "8b", 0, 0.194, 0.2487]], "relaxed_in": "r²SCAN+U (U = 1 eV on V and 3 eV on W)", "starting_structure": "a calculated one from the Alexandria database"}, "values": {"refractive_index_at_long_wavelengths": 2.68, "electronic_permittivity": 7.17, "refractive_index_at_589_nm": 2.28, "refractive_index_at_589_nm_by_polarisation": {"across c": 2.15, "along c": 2.56}, "birefringence_at_long_wavelengths": 0.149, "birefringence_at_589_nm": 0.405, "abbe_number": null, "onset_of_direct_absorption_at_1_per_μm_eV": 1.01, "onset_above_band_gap_eV": 0.09, "onset_of_direct_absorption_at_10_per_μm_eV": 1.48, "direct_absorption_at_589_nm_per_μm": 9.6, "efficiency_of_an_ideal_solar_cell_0.5_μm_thick_by_direct_absorption_percent": 27.4}, "ground_state": {"method": "r²SCAN+U", "program": "dft", "energy_above_hull_meV_per_atom": 22, "magnetic_order": "ferromagnetic"}, "notes_on_the_results": {"notes": ["Every transition is moved up by 0.36 eV, which makes the least direct gap 0.92 eV, as in HSE06. That is also its band gap.", "The transition across r²SCAN+U's least direct gap, at the zone-boundary point k = (0.5, 0, 0.5), is weak: its Kane energy 2|p|²/m is 0.01 eV, as a mean over polarisations (0.02 across c and 0.00 along c). No transition at that point up to 3.0 eV higher has a mean Kane energy of 1 eV.", "Some polarisation reaches 1 per μm at 0.98 eV, and at 1.14 eV all of them do, a spread of 0.16 eV. By axis, it is first reached at 0.98 eV across c and 1.14 eV along c.", "Up to 8 eV, the mean ε₂, smoothed, has peaks of 5.3 at 1.6 eV and 6.6 at 5.1 eV.", "Light of 589 nm lies above the direct gap, so the index there is the real part of a complex one, which we haven't tested and which can change fast with the wavelength. The mean index rises by 0.0493 from 656 to 486 nm, for an Abbe number of 26.1, which doesn't count, since the crystal absorbs at or near those wavelengths.", "Sunlight (AM1.5G) offers 52.0 mA/cm² above the band gap of 0.92 eV, of which a film 500 nm thick on a mirror, with no reflection at its front, absorbs 47.1. With only the radiative loss of a perfect absorber with that gap, a film's efficiency would be 27.4%.", "HSE06 can hold up moments and open a false gap in a compound of a 4d or 5d metal that is really a metal, as many ruthenates and molybdates are.", "The remaining notes are on the crystal's structure and ground state.", "The crystal lies 22 meV per atom above another structure of this formula, one built by analogy with a form of CrWO₄, in space group Cmmm.", "The gap depends on the magnetic order: on the k-points of the final runs in r²SCAN+U, an order with opposed spins at +3.9 meV per V or W atom has a gap about 0.5 eV wider than the given order's."]}, "run_times": {"this_property": ["HSE06 single point with band energies (12 atoms, 4×4×4 k-mesh, bands at 1 k-point, spin-polarised): 33 s on 16 vCPUs (AMD EPYC).", "PBEsol+U single point, 2 runs (12 atoms, 3×3×3 k-mesh, spin-polarised): 6 s each on 4 vCPUs (AMD EPYC).", "PBEsol+U search for the lowest filling of the orbitals (12 atoms, 3×3×3 k-mesh, spin-polarised, light settings): 42 s on 4 vCPUs (AMD EPYC).", "HSE06 single point with band energies (12 atoms, 4×4×4 k-mesh, bands at 1 k-point, spin-polarised): 59 s on 16 vCPUs (AMD EPYC).", "r²SCAN+U single point with independent-particle optics, 2 runs (12 atoms, 256 k-points, spin-polarised): 52 s (1 k-point for the optics, 36 empty bands) and 5.1 min (52 empty bands) on 4 vCPUs (AMD EPYC).", "Together these used 52 vCPU-minutes."]}}